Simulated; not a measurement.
{"formula": "BaSr8", "space_group": "I4/mmm", "property": "orbital make-up of the electronic states", "method": {"name": "r²SCAN, with Löwdin's projections of the states", "program": "our DFT code", "known_error": "In our tests on 61 crystals, our DFT code and VASP agreed within 0.05 eV on a centre and 1 point on a share nine times in ten, but another choice of orbitals often changes a share by 10 to 60% of itself, and typically moves a centre by 0.1 eV, or by 0.3 for an early metal's d and 0.7 for a metal's p."}, "notes": ["Our DFT code projects the states on free atoms' orbitals, made orthogonal by Löwdin's method, and our own script averages over energy, so counts and shares are approximate.", "A shell's centre is the mean energy of the middle 80% of its filled states, over all its element's atoms, and its marks are the means around their 10% and 90% points. Its count includes its share of the bonds, so a formally empty shell has one too.", "Energies are from the Fermi level, and states are counted down to −17 eV. A shell may have gaps between its marks, so its centre is a mean and needn't be a level. Weight in a distant band can pull a mark far out, and the centre too.", "Densities of states are of both spins, and are converged to about 5%, except beside narrow peaks and in dips. Those at the Fermi level are averaged over about 0.1 eV, so beside a steep edge they take in its tail.", "The rest of the states lies in shells that aren't named, such as most elements' outer s, or in no orbital, as between the atoms. Most metals' empty p shells aren't projected on, so their neighbours' counts and shares take in part of that weight.", "The empty d shells of Ba and Sr are projected on for the shares, and not for the counts.", "The d shells of Ba and Sr are wide enough to take in part of the neighbours' states, so their weight at the Fermi level can be too high.", "These states are calculated without spin–orbit coupling, which would split Ba 5p."], "caution": "The crystal's structure or ground state is in some doubt; see the notes after the results.", "values": {"filled_shells": {"Ba 5p": {"electrons_per_atom": 6.0, "centre_eV": -14.77, "lower_mark_eV": -14.8, "upper_mark_eV": -14.7}}, "states_at_the_fermi_level_per_eV_per_atom": 0.78, "mean_states_per_eV_per_atom_in_ranges_from_the_fermi_level": {"−1.5 to 0 eV": 0.86, "−0.3 to 0 eV": 0.76, "0 to 0.3 eV": 1.56, "0 to 1.5 eV": 1.89}, "shares_at_the_fermi_level_percent": {"Sr 4d": 64, "Ba 5d": 13, "the rest": 23}, "states_at_the_fermi_level_per_eV_per_atom_of_its_element": {"Ba 5d": 0.92, "Sr 4d": 0.57}}, "structure": {"cell": {"a": 13.068, "c": 6.161}, "sites": [["Ba", "2a", 0, 0, 0], ["Sr", "8h", 0.3312, 0.3312, 0], ["Sr", "8i", 0.3354, 0, 0]], "relaxed_in": "r²SCAN", "starting_structure": "a calculated one from the Alexandria database"}, "ground_state": {"method": "r²SCAN", "program": "our DFT code", "energy_above_hull_meV_per_atom": 12, "magnetic_order": "ferromagnetic", "kind_of_order_is_decided_in_this_method": false}, "notes_on_the_results": {"notes": ["Within 1.5 eV of the Fermi level the density of states, per eV and atom and averaged over about 0.1 eV, is highest (2.37) at +0.30 eV. Within 1.5 eV of the Fermi level it is lowest (0.63) at the lower end of that range.", "The remaining notes are on the crystal's structure and ground state.", "The magnetic order is undecided, since a rougher run with opposed spins, which are slight within the atomic spheres, ended near or below parallel spins and wasn't followed up. DFT often gives a metal weak moments that the real one lacks, so this one's may not be real."]}, "run_times": {"this_property": ["Our DFT code, r²SCAN single point with density of states, 4 runs (9 atoms, 7×7×7 k-mesh, 12×12×12 k-mesh for the density of states, spin-polarised): 2.8 to 6.1 min each on 16 vCPUs (AMD EPYC), summing to 18 min.", "Of these, the runs added for the analysis of the shells (methods run: r²SCAN) used 2.4 vCPU-hours.", "Of these, the runs added for the analysis of the Fermi level (methods run: r²SCAN) used 2.4 vCPU-hours.", "A calculation may also rest on runs that weren't added for it."]}}